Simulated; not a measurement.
{"material": "amorphous Si₄₀Ge₁₆Te₄₄", "family": "selector and phase-change alloys", "design": {"base": "Te", "second": "Ge", "second_percent": 16, "third": "Si", "third_percent": 40, "fourth": null, "fourth_percent": 0}, "nominal_atomic_percent": {"Ge": 16.0, "Si": 40.0, "Te": 44.0}, "method": "One cell of this glass, which learned potentials quenched from the melt and DFT then relaxed. One cell's values scatter about the glass's. The melts were cooled under a load, which was chosen to bring six trial glasses near their measured densities. So fast a quench leaves more disorder than a real glass has, and the composition may really crystallise or unmix. VASP then calculated the cells in r²SCAN+rVV10 at one k-point, without spin. A cell counts as relaxed if no force is over 0.15 eV/Å. A learned potential proposes how the ions follow a strain or a field, and directions in which it slides are pinned. That can leave one cell's modulus a fifth too high. The moduli are Voigt's averages, an upper bound. Neighbours are counted within 0.4 Å of the sum of their covalent radii but not across four-membered rings, and their means are over the atoms. The mean bond length averages each kind of bond's median. The formation energy is from the elements' crystals and molecules, whose runs had their own cutoff and k-meshes, with no correction. The electrons' responses are plain r²SCAN's. The spectrum is of independent electrons on a finer mesh, with the empty bands raised by HSE06's shift. Tauc's line is fitted where α is 100,000 to 400,000 per cm. The index is at 1550 nm, from that spectrum alone. The index leaves out the defects' absorption, below the Tauc gap or under 0.25 eV in r²SCAN. A nearly gapless cell's index can be a fifth from the others'.", "check_against_measurements": {"summary": "Against measurements on chalcogenide films and glasses, this method's mean error, and its root-mean-square error in a change, were: density 3% low and 4% (32 cases, and 1 with no value); Young's modulus 14% low and 20% (32 cases); index 7% high and 11% (18 cases); dielectric constant κ 4% high and 24% (8 cases, and 2 with no value); Tauc gap 22% low and 29% (27 cases). Over amorphous materials of all sorts, they were 1% high and 2% for 50 bond lengths, and 1% high and 13% for 53 coordination numbers. Between like materials the Tauc gap did no better than predicting no change. There were too few cases to judge dielectric constant κ. No formation energy or thermal conductivity was compared.", "properties": {"density": {"bar": "met", "least_change_taken_as_resolved": "10%"}, "Young's modulus": {"bar": "missed, with an error in a change of 20%, against a bar of 13% and 44% for predicting no change", "least_change_taken_as_resolved": "22%"}, "refractive index": {"bar": "missed, with an error in a change of 11%, against a bar of 3.5% and 22% for predicting no change", "least_change_taken_as_resolved": "13%"}, "mean bond length": {"bar": "missed, with an error in a change of 2.7% among films, against a bar of 2% and 22% for predicting no change", "least_change_taken_as_resolved": "4%"}, "mean coordination number": {"bar": "missed, with an error in a change of 13% (15% among films), against a bar of 10% and 69% for predicting no change", "least_change_taken_as_resolved": "17%"}}, "failed": {"Tauc gap, between like materials": "an error in a change of 29%, against a bar of 9% and 24% for predicting no change"}}, "atoms_in_the_cell": {"Ge": 16, "Si": 40, "Te": 44}, "density_g_per_cm3": 4.331, "youngs_modulus_gpa": 33.61, "mean_coordination": 3.14, "mean_bond_length_angstrom": 2.505, "formation_energy_ev_per_atom": 0.097, "static_dielectric_constant": 17.244, "refractive_index": 3.726, "tauc_gap_ev": 0.696, "bulk_modulus_gpa": 23.856, "shear_modulus_gpa": 13.283, "electronic_dielectric_constant": 11.614, "hse06_gap_between_levels_at_gamma_ev": 0.872, "failures": [], "structure_from_the_learned_potential": {"cubic_cell_side_angstrom": 14.418, "positions_angstrom": {"Ge": [[0.69, 12.401, 3.51], [8.321, 11.453, 3.528], [5.984, 7.029, 12.128], [9.35, 1.805, 11.377], [14.097, 8.298, 8.161], [0.846, 9.176, 1.778], [3.144, 6.549, 3.091], [0.439, 5.332, 0.754], [3.303, 2.267, 7.65], [8.5, 5.111, 1.648], [6.097, 5.294, 10.002], [8.316, 6.181, 12.462], [3.81, 12.56, 8.472], [2.872, 7.468, 9.055], [1.795, 8.054, 6.929], [2.284, 6.157, 13.648]], "Si": [[5.619, 9.279, 11.185], [2.282, 11.175, 10.001], [7.708, 0.694, 3.908], [12.176, 3.577, 13.492], [10.856, 0.454, 10.127], [5.817, 7.504, 0.163], [7.729, 0.789, 12.761], [8.51, 5.455, 7.03], [3.112, 9.98, 2.037], [7.492, 11.435, 13.571], [7.858, 6.678, 8.924], [6.901, 13.151, 12.092], [2.693, 8.432, 12.939], [0.219, 10.501, 8.943], [13.208, 0.194, 13.231], [14.202, 11.684, 7.009], [6.605, 10.37, 9.332], [4.227, 9.236, 0.1], [9.303, 7.789, 13.949], [0.929, 2.909, 0.872], [14.373, 0.347, 3.613], [3.325, 9.133, 10.745], [7.902, 7.499, 1.416], [0.776, 12.583, 11.12], [0.825, 6.857, 2.55], [7.693, 3.891, 3.604], [0.469, 0.075, 9.758], [1.433, 5.809, 6.071], [10.024, 2.754, 13.464], [7.358, 12.59, 9.874], [0.346, 13.921, 7.423], [8.81, 14.215, 2.047], [5.384, 10.622, 13.078], [12.457, 5.53, 0.278], [8.223, 4.188, 13.842], [9.46, 0.654, 14.369], [1.503, 5.668, 9.827], [13.028, 0.89, 10.99], [9.335, 3.324, 9.569], [13.304, 1.962, 0.345]], "Te": [[11.811, 11.371, 6.461], [7.048, 5.882, 5.006], [13.483, 1.064, 5.91], [2.689, 1.23, 10.029], [2.873, 4.472, 11.705], [4.372, 5.476, 0.93], [9.944, 5.76, 10.324], [9.867, 12.597, 9.487], [4.99, 10.478, 7.383], [11.84, 7.841, 13.913], [10.981, 2.065, 8.14], [3.013, 12.473, 2.24], [10.542, 12.78, 3.155], [0.499, 9.368, 13.613], [1.47, 10.694, 5.428], [1.933, 1.768, 2.912], [13.057, 11.29, 10.761], [9.386, 10.047, 12.779], [8.3, 8.794, 3.625], [11.098, 13.268, 13.625], [3.383, 4.731, 4.881], [0.949, 3.992, 7.893], [13.873, 5.963, 4.464], [13.378, 10.886, 2.263], [12.271, 1.311, 2.537], [11.817, 8.534, 6.852], [2.701, 14.175, 6.475], [4.954, 6.508, 7.947], [0.92, 13.285, 13.57], [6.94, 12.472, 1.444], [8.614, 9.084, 8.521], [11.058, 4.993, 2.338], [10.917, 5.287, 6.62], [5.795, 2.23, 3.271], [9.368, 2.41, 4.786], [13.83, 6.917, 10.41], [13.051, 3.437, 11.11], [7.311, 3.388, 8.065], [2.063, 2.092, 13.192], [5.881, 14.255, 8.702], [7.002, 13.066, 5.245], [4.316, 8.707, 3.867], [4.422, 12.915, 12.564], [6.187, 2.684, 13.454]]}}, "structure_relaxed_by_dft": {"cubic_cell_side_angstrom": 14.469, "positions_angstrom": {"Ge": [[0.682, 12.438, 3.523], [8.52, 11.449, 3.453], [6.157, 7.17, 12.109], [9.376, 1.829, 11.375], [14.115, 8.246, 8.215], [0.88, 9.216, 1.738], [3.177, 6.582, 3.009], [0.5, 5.36, 0.728], [3.257, 2.283, 7.976], [8.578, 5.167, 1.628], [6.039, 5.276, 10.343], [8.464, 6.266, 12.525], [3.764, 12.546, 8.541], [2.914, 7.535, 9.011], [1.745, 8.087, 6.93], [2.286, 6.094, 13.529]], "Si": [[5.629, 9.412, 11.221], [2.228, 11.164, 10.024], [7.836, 0.707, 3.838], [12.293, 3.592, 13.452], [10.837, 0.462, 10.111], [5.851, 7.544, 0.112], [7.8, 0.809, 12.793], [8.435, 5.481, 7.11], [3.144, 10.039, 1.992], [7.522, 11.466, 13.599], [7.736, 6.666, 9.04], [6.945, 13.222, 12.159], [2.696, 8.423, 12.956], [0.203, 10.442, 8.95], [13.326, 0.26, 13.203], [14.263, 11.617, 7.011], [6.628, 10.453, 9.371], [4.254, 9.271, 0.053], [9.43, 7.899, 14.017], [1.024, 2.941, 1.038], [14.234, 0.298, 3.595], [3.341, 9.151, 10.76], [7.933, 7.557, 1.361], [0.645, 12.518, 11.116], [0.839, 6.9, 2.508], [7.743, 3.965, 3.608], [0.332, 14.42, 9.75], [1.489, 5.857, 6.035], [10.125, 2.797, 13.45], [7.371, 12.681, 9.934], [0.263, 13.871, 7.414], [8.926, 14.295, 1.973], [5.387, 10.722, 13.117], [12.575, 5.54, 0.222], [8.348, 4.25, 13.871], [9.549, 0.706, 14.362], [1.571, 5.749, 9.863], [12.999, 0.851, 10.962], [9.272, 3.353, 9.576], [13.463, 2.02, 0.281]], "Te": [[11.868, 11.422, 6.456], [7.018, 5.939, 5.037], [13.265, 0.809, 5.928], [2.423, 1.229, 10.299], [2.536, 4.244, 11.718], [4.364, 5.498, 0.8], [9.983, 5.771, 10.346], [9.832, 12.687, 9.375], [5.032, 10.551, 7.398], [11.952, 7.912, 14.116], [10.985, 2.146, 8.169], [3.031, 12.53, 2.217], [10.709, 12.905, 3.081], [0.59, 9.536, 13.633], [1.451, 10.616, 5.399], [1.469, 2.131, 3.437], [13.025, 11.138, 10.737], [9.477, 10.134, 12.812], [8.332, 8.765, 3.624], [11.185, 13.389, 13.595], [3.447, 4.795, 4.828], [0.945, 4.074, 7.878], [13.946, 6.079, 4.458], [13.434, 10.877, 2.26], [12.2, 1.344, 2.376], [11.824, 8.57, 6.959], [2.675, 14.204, 6.648], [4.849, 6.16, 8.065], [0.894, 13.326, 13.48], [7.058, 12.509, 1.435], [8.576, 9.058, 8.604], [11.159, 4.898, 2.261], [10.848, 5.394, 6.651], [5.898, 2.237, 3.243], [9.438, 2.469, 4.762], [13.925, 6.938, 10.529], [13.114, 3.39, 11.051], [7.283, 3.344, 8.041], [2.953, 2.127, 14.297], [5.733, 14.311, 8.866], [7.199, 13.065, 5.19], [4.332, 8.739, 3.84], [4.461, 13.048, 12.674], [6.316, 2.762, 13.47]]}}, "run_times": ["melt and quench on a learned NEP in LAMMPS, and an anneal on PET-MAD-S 1.6, 6 runs (100 atoms): 1,042 to 1,364 s each on 4 vCPUs (AMD EPYC).", "r²SCAN+rVV10 relaxation in VASP, 6 runs (100 atoms): 414 to 1,513 s each on 16 vCPUs (AMD EPYC, Intel Xeon).", "r²SCAN response to a field in VASP, 3 runs (100 atoms): 2,183 to 2,359 s each on 16 vCPUs (AMD EPYC).", "r²SCAN+rVV10 force constants in VASP, 3 runs (100 atoms): 632 to 733 s each on 16 vCPUs (AMD EPYC).", "r²SCAN+rVV10 elastic constants in VASP, 6 runs (100 atoms): 555 to 941 s each on 16 vCPUs (AMD EPYC, Intel Xeon).", "HSE06 levels in VASP, 4 runs (100 atoms): 137 to 229 s each on 16 vCPUs (AMD EPYC, Intel Xeon).", "r²SCAN optical spectrum in VASP, 4 runs (100 atoms): 556 to 759 s each on 16 vCPUs (AMD EPYC).", "r²SCAN response to a field in VASP, with no result: 85 s on 16 vCPUs (AMD EPYC)."]}